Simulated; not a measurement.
{"formula": "C12H12Br2CdN2", "space_group": "C2/c", "property": "band gap", "method": {"name": "HSE06, without phonons or spin–orbit coupling, but for the values that name the coupling", "program": "dft", "known_error": "In our tests on 150 semiconductors to which it gave 1 to 4 eV, HSE06 missed the measured gap by 0.3 eV on average, and was up to about 1 eV too narrow in ionic ones."}, "notes": ["HSE06's band edges were sought on its k-mesh, at points where the ground state's bands lie at or near their edges, and where its own levels pointed to a narrower gap. So a place that symmetry doesn't fix is usually taken from those bands, and is only rough.", "In our tests on 16 gaps under 4 eV, HSE06 with the coupling was 0.2 eV narrower than measured on average, and it can be 1 eV narrower in an ionic crystal.", "Coordinates of k are in the reciprocal axes of the conventional cell."], "values": {"band_gap_eV": 3.74, "gap_type": "indirect", "valence_top_at": "near k = (0.6, 0.33, 0.2)", "conduction_bottom_at": "Γ", "least_direct_gap_eV": 3.77, "least_direct_gap_at": "near k = (0.83, 0.17, 0.13)", "band_gap_with_spin_orbit_eV": 3.68}, "structure": {"cell": {"a": 17.894, "b": 10.426, "c": 7.254, "beta": 108.5}, "sites": [["N", "8f", 0.0685, 0.235, 0.3974], ["H", "8f", 0.0586, 0.0845, 0.83], ["H", "8f", 0.1588, 0.3369, 0.5847], ["H", "8f", 0.205, 0.1281, 0.2435], ["H", "8f", 0.1802, 0.1864, 1.0036], ["H", "8f", 0.243, 0.1432, 0.7087], ["H", "8f", 0.2654, 0.0883, 0.1015], ["Cd", "4e", 0, 0.42, 0.25], ["C", "8f", 0.0393, 0.1203, 0.3257], ["C", "8f", 0.0818, 0.0079, 0.3898], ["C", "8f", 0.1392, 0.2413, 0.5326], ["C", "8f", 0.1563, 0.0135, 0.5281], ["C", "8f", 0.1851, 0.134, 0.601], ["C", "8f", 0.2044, 0.1043, 0.0961], ["Br", "8f", 0.0951, 0.4125, 1.0024]], "relaxed_in": "r²SCAN+rVV10", "starting_structure": "a measured one from the Crystallography Open Database"}, "ground_state": {"method": "r²SCAN+rVV10", "program": "dft", "energy_above_hull_meV_per_atom": 145, "band_gap_eV": 2.93, "magnetic_order": "none"}, "notes_on_the_results": {"notes": ["The gap with spin–orbit coupling is HSE06's, less the 0.06 eV that the coupling takes from the gap in r²SCAN on this structure."]}, "run_times": {"this_property": ["HSE06 single point with band energies (58 atoms, 30 k-points, bands at 7 k-points): 39 s on 32 vCPUs (AMD EPYC).", "r²SCAN single point, 2 runs (58 atoms): 11 s (24 k-points) and 14 s (60 k-points) on 16 vCPUs (AMD EPYC).", "r²SCAN single point with band energies, 2 runs (58 atoms, 24 k-points): 22 s (bands at 54 k-points) and 25 s (bands at 43 k-points) on 16 vCPUs (AMD EPYC).", "r²SCAN+SOC single point with band energies (58 atoms, 24 k-points, with a search for the band edges over many further k-points): 70 s on 16 vCPUs (AMD EPYC).", "Together these used 59 vCPU-minutes.", "Of these, the runs added for a study of the band edges with spin–orbit coupling (methods run: r²SCAN, r²SCAN+SOC) used 38 vCPU-minutes.", "A calculation may also rest on runs that weren't added for it."]}}